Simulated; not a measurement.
{"formula": "Mg2Rh3Zn", "space_group": "Cmmm", "property": "Bader charges", "method": {"name": "r²SCAN, with Bader's analysis of the density", "program": "our DFT code", "known_error": "In our tests on over 100 crystals, our DFT code's and VASP's mean charges of an element differed by 0.01 e in the median, and by about 0.3 e at most, in perchlorates, where our DFT code's match a calculation with all the electrons."}, "notes": ["Sites are numbered by element in the order of the structure's list, and are given only where an element's atoms differ by 0.05 e or more.", "A Bader charge is not an oxidation state: in a salt it's usually smaller, and in an alloy it also counts how the atoms share the space.", "Our own script averages the atoms' charges, and gives any maximum of the density on a bond between two like atoms of a non-metal or metalloid to those atoms.", "Electrons between the atoms, as in an electride, count as an atom's unless the density has a maximum there."], "values": {"mean_charges_e": {"Mg": 1.59, "Rh": -1.18, "Zn": 0.35}, "charges_of_unlike_sites_e": {"Rh1": -0.94, "Rh2": -1.3}, "mean_basin_volumes_Å3": {"Mg": 5.0, "Rh": 21.3, "Zn": 11.4}}, "structure": {"cell": {"a": 4.298, "b": 12.919, "c": 3.07}, "sites": [["Mg", "4i", 0, 0.3325, 0], ["Rh", "2c", 0.5, 0, 0.5], ["Rh", "4j", 0, 0.1615, 0.5], ["Zn", "2a", 0, 0, 0]], "relaxed_in": "r²SCAN", "starting_structure": "a calculated one from the Alexandria database"}, "ground_state": {"method": "r²SCAN", "program": "our DFT code", "energy_above_hull_meV_per_atom": 0, "magnetic_order": "none"}, "run_times": {"this_property": ["Our DFT code, r²SCAN single point with Bader charges (6 atoms, 1,080 k-points): 15 s on 4 vCPUs (AMD EPYC)."]}}